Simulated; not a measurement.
{"formula": "Au2SeS", "space_group": "Cm", "property": "surface energy and band edges", "of": {"face": "(1 0 0)", "terminations": ["Se, with 2 Au at 1.27 Å beneath it as cut", "S, with 2 Au at 1.18 Å beneath it as cut"]}, "method": {"name": "r²SCAN+rVV10 on a slab", "program": "dft"}, "notes": ["The cut breaks only long contacts, 13.3 Au–Se (3.42 to 3.52 Å) per nm², for the two new faces together.", "The slab's two sides differ, so its energy and stress are their means, and any pair of numbers is in the order of the terminations.", "The slab is bare and stoichiometric. A learned potential (PET-OMat) chose its cut.", "The values leave out spin–orbit coupling."], "caution": "Some of these results are doubtful; see the notes after them.", "values": {"mean_surface_energy_J_per_m2": null, "ionisation_energy_eV": null, "electron_affinity_eV": null}, "structure": {"cell": {"a": 8.284, "b": 3.59, "c": 6.262, "beta": 104.91}, "sites": [["Au", "2a", 0, 0, 0], ["Au", "2a", 0.4996, 0, 0.4857], ["Se", "2a", 0.1581, 0, 0.7236], ["S", "2a", 0.8529, 0, 0.2667]], "relaxed_in": "r²SCAN+rVV10", "starting_structure": "a calculated one from the Open Quantum Materials Database", "slab": {"atoms": 24, "thickness_A": 24.0, "surface_cell": {"a": 3.59, "b": 6.26, "gamma": 90.0}}}, "ground_state": {"method": "r²SCAN+rVV10", "program": "dft", "energy_above_hull_meV_per_atom": 4, "magnetic_order": "none"}, "notes_on_the_results": {"notes": ["As cut, the slab seems to have an electric field inside, from a polar cut or from charge that passes between its sides, and it wasn't relaxed. Another termination of this face needn't have one. Such a field tilts a slab's levels, and makes its energy depend on its thickness. So its figures are unreliable, and none is given as a value.", "The remaining notes are on the crystal's structure and ground state.", "In r²SCAN+rVV10, a gap as narrow as this crystal's is often half the real one, or less."], "on_the_method": {"known_error": "None applies, since it gives no value."}}, "run_times": {"this_property": ["The learned potential PET-OMat, first guess at the structure, which DFT may not use (4 atoms): 11 s on 4 vCPUs (AMD EPYC).", "The learned potential PET-OMat, screening and relaxations of candidate slabs (at most 128 atoms, 14 faces): 2.9 min on 16 vCPUs (AMD EPYC).", "r²SCAN+rVV10 single point (24 atoms, 40 k-points, cell with vacuum): 32 s on 16 vCPUs (Intel Xeon).", "r²SCAN+rVV10 single point (4 atoms, 360 k-points): 17 s on 4 vCPUs (AMD EPYC).", "r²SCAN+rVV10 single point with band energies, 2 runs (4 atoms, bands at 1 k-point): 8 s (192 k-points) and 9 s (240 k-points) on 4 vCPUs (AMD EPYC).", "HSE06 single point with band energies (4 atoms, 192 k-points, bands at 7 k-points): 38 s on 16 vCPUs (Intel Xeon).", "Together these used 69 vCPU-minutes."]}}